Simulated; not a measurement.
{"formula": "CaZnSi2O6", "space_group": "C2/c", "property": "spin–orbit splittings at the band edges", "method": {"name": "r²SCAN with spin–orbit coupling", "program": "dft", "known_error": "In our tests on 11 semiconductors with no atom heavier than tellurium, r²SCAN's split-off energies were typically 5% under the measured ones (in Carrier and Wei, arXiv:cond-mat/0403409), while its gaps are usually too narrow, and its spin splittings have had only one test against measurement (Sakano et al., arXiv:1205.3005)."}, "notes": ["The bands, and so the gap, were made self-consistent with spin–orbit coupling, with no atom moved.", "The crystal has an inversion, which with time reversal keeps every level twofold, so no band's spins are split.", "Coordinates of k are in the reciprocal axes of the conventional cell.", "The remaining notes are on the crystal's structure and ground state.", "A crystal with this formula and space group has been made, but this one began from another, predicted structure, and needn't have the same arrangement of atoms.", "The gap in r²SCAN is typically 20 to 30% too narrow, by our tests."], "structure": {"cell": {"a": 9.942, "b": 9.827, "c": 5.454, "beta": 110.84}, "sites": [["Ca", "4e", 0, 0.1089, 0.25], ["Zn", "4e", 0, 0.7638, 0.25], ["Si", "8f", 0.1952, 0.42, 0.1963], ["O", "8f", 0.1131, 0.2773, 0.1032], ["O", "8f", 0.1299, 0.0896, 0.6872], ["O", "8f", 0.1497, 0.4797, 0.4382]], "relaxed_in": "r²SCAN", "starting_structure": "a calculated one from the Alexandria database"}, "values": {"r²SCAN_gap_without_the_coupling_eV": 4.8, "r²SCAN_gap_with_the_coupling_eV": 4.8, "valence_top_at": "zone-boundary point k = (0, 1, 0)", "conduction_bottom_at": "Γ", "valence_spin_splitting_meV": 0, "valence_spin_splitting_coefficient_α_eV_Å": 0, "conduction_spin_splitting_meV": 0, "conduction_spin_splitting_coefficient_α_eV_Å": 0}, "ground_state": {"method": "r²SCAN", "program": "dft", "energy_above_hull_meV_per_atom": 33, "magnetic_order": "none"}, "notes_on_the_results": {"notes": ["Without the coupling, neither edge is a threefold level that lies clear of the other bands, so no split-off energy is given.", "The remaining notes are on the crystal's structure and ground state.", "Another structure of this formula, a measured one (COD 2014614) in space group C2/c too but with its atoms arranged differently, lies 24 meV per atom below the crystal."]}, "run_times": {"this_property": ["r²SCAN+SOC single point with band energies (20 atoms, 40 k-points, with a search for the band edges over many further k-points): 16 s on 16 vCPUs (Intel Xeon)."]}}